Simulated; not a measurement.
{"formula": "CeY2Cu2Al7", "space_group": "R-3m", "property": "Bader charges", "method": {"name": "r²SCAN, with Bader's analysis of the density", "program": "our DFT code", "known_error": "In our tests on over 100 crystals, our DFT code's and VASP's mean charges of an element differed by 0.01 e in the median, and by about 0.3 e at most, in perchlorates, where our DFT code's match a calculation with all the electrons."}, "notes": ["Sites are numbered by element in the order of the structure's list, and are given only where an element's atoms differ by 0.05 e or more.", "A Bader charge is not an oxidation state: in a salt it's usually smaller, and in an alloy it also counts how the atoms share the space.", "Our own script averages the atoms' charges, and gives any maximum of the density on a bond between two like atoms of a non-metal or metalloid to those atoms.", "Electrons between the atoms, as in an electride, count as an atom's unless the density has a maximum there.", "The remaining notes are on the crystal's structure and ground state.", "r²SCAN leaves the 4f electron of trivalent Ce at the Fermi level, which can make an insulator a metal. A partly filled 4f shell has several states in r²SCAN, and a calculation can end in one that is up to 0.1 eV per atom above the lowest.", "r²SCAN can give a metal moments that are too large, or that the real one lacks, and can choose the wrong order."], "caution": "The crystal's structure or ground state is in some doubt; see the notes after the results.", "structure": {"cell": {"a": 5.513, "c": 25.504}, "sites": [["Ce", "3a", 0, 0, 0], ["Y", "6c", 0, 0, 0.1418], ["Cu", "6c", 0, 0, 0.3353], ["Al", "3b", 0, 0, 0.5], ["Al", "18h", 0.1637, 0.8363, 0.2545]], "relaxed_in": "r²SCAN", "starting_structure": "a calculated one from the Open Quantum Materials Database"}, "values": {"mean_charges_e": {"Ce": 1.34, "Y": 1.4, "Cu": -1.59, "Al": -0.14}, "charges_of_unlike_sites_e": {"Al1": -0.5, "Al2": -0.08}, "mean_basin_volumes_Å3": {"Ce": 21.6, "Y": 16.9, "Cu": 20.8, "Al": 18.1}}, "ground_state": {"method": "r²SCAN", "program": "our DFT code", "energy_above_hull_meV_per_atom": 0, "magnetic_order": "antiferromagnetic", "kind_of_order_is_decided_in_this_method": false}, "notes_on_the_results": {"notes": ["The remaining notes are on the crystal's structure and ground state.", "The magnetic order is undecided, since the lowest states are too close to rank with confidence."]}, "run_times": {"this_property": ["Our DFT code, r²SCAN single point with Bader charges (24 atoms, 256 k-points, spin-polarised): 12 min on 16 vCPUs (Intel Xeon)."]}}